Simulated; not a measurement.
{"formula": "Li4SnSe4", "space_group": "Pnma", "property": "Bader charges", "method": {"name": "r²SCAN, with Bader's analysis of the density", "program": "our DFT code", "known_error": "In our tests on over 100 crystals, our DFT code's and VASP's mean charges of an element differed by 0.01 e in the median, and by about 0.3 e at most, in perchlorates, where our DFT code's match a calculation with all the electrons."}, "notes": ["Sites are numbered by element in the order of the structure's list, and are given only where an element's atoms differ by 0.05 e or more.", "A Bader charge is not an oxidation state: in a salt it's usually smaller, and in an alloy it also counts how the atoms share the space.", "Our own script averages the atoms' charges, and gives any maximum of the density on a bond between two like atoms of a non-metal or metalloid to those atoms.", "The values leave out spin–orbit coupling.", "The remaining notes are on the crystal's structure and ground state.", "The gap in r²SCAN is typically 20 to 30% too narrow, by our tests."], "caution": "The crystal's structure or ground state is in some doubt; see the notes after the results.", "values": {"mean_charges_e": {"Li": 0.89, "Sn": 1.3, "Se": -1.22}, "charges_of_unlike_sites_e": {"Se1": -1.27, "Se2": -1.21, "Se3": -1.19}, "mean_basin_volumes_Å3": {"Li": 4.0, "Sn": 20.9, "Se": 42.5}}, "structure": {"cell": {"a": 14.972, "b": 8.291, "c": 6.67}, "sites": [["Li", "4a", 0, 0, 0], ["Li", "4c", 0.0879, 0.25, 0.3782], ["Li", "8d", 0.1767, 0.5043, 0.8218], ["Sn", "4c", 0.4081, 0.25, 0.857], ["Se", "4c", 0.0692, 0.25, 0.7697], ["Se", "4c", 0.4174, 0.25, 0.2357], ["Se", "8d", 0.1607, 0.0027, 0.2141]], "relaxed_in": "r²SCAN", "starting_structure": "a measured one from the Crystallography Open Database"}, "ground_state": {"method": "r²SCAN", "program": "our DFT code", "energy_above_hull_meV_per_atom": 0, "magnetic_order": "none"}, "notes_on_the_results": {"notes": ["The remaining notes are on the crystal's structure and ground state.", "Learned potentials relaxed some other structures of this formula and put them higher, and DFT didn't calculate them, so one may still be lower."]}, "run_times": {"this_property": ["Our DFT code, r²SCAN single point with Bader charges (36 atoms, 48 k-points): 32 s on 16 vCPUs (AMD EPYC)."]}}